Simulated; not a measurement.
{"formula": "SrCN2", "space_group": "R-3m", "property": "the band gap as a Kohn–Sham gap plus an explicit derivative discontinuity", "method": {"name": "the GLLB-SC potential, starting from the crystal as relaxed in r²SCAN", "program": "GPAW 26.7.0", "run_in": "GLLB-SC", "in_general": "Kuisma and colleagues' potential (2010) models exact exchange, and jumps when an electron is added. It runs self-consistently on the ground state's structure, in any antiferromagnetic order, without spin–orbit coupling. Against measured gaps (Tran and Blaha's list, 2017), at measured cells, ours err by 0.35 eV without bias for 29 common s–p semiconductors. They average 0.8 eV too high for 19 wide-gap insulators, and 0.9 too low for four copper(I) compounds. GPAW gives the levels and the discontinuity, and our own scripts find the band edges. Any check in JDFTx uses pseudopotentials from an atomic solver of our own, since it can't read GPAW's files."}, "structure": {"cell": {"a": 3.973, "c": 15.095}, "sites": [["Sr", "3a", 0, 0, 0], ["C", "3b", 0, 0, 0.5], ["N", "6c", 0, 0, 0.4185]], "relaxed_in": "r²SCAN", "starting_structure": "a measured one from the Crystallography Open Database"}, "values": {"band_gap_in_GLLB-SC_in_eV": 6.42, "excess_of_the_least_direct_gap_over_the_band_gap_in_GLLB-SC_in_eV": 0.82}, "notes_on_the_results": {"notes": ["Band gap in GLLB-SC, by GPAW, on the structure that r²SCAN gave: 6.42 eV, indirect, from the zone-boundary point k = (0, 0, 1.5) to Γ. The least direct gap is 7.24 eV, at Γ. Here k is in the reciprocal axes of the conventional cell.", "The Kohn–Sham levels lie 4.57 eV apart, and the derivative discontinuity raises the empty ones by 1.85 eV.", "Band gap in r²SCAN itself, by our DFT code in the ground state: 3.55 eV, indirect, from the zone-boundary point k = (0, 0, 1.5) to Γ."]}, "run_times": {"this_calculation": ["GPAW, GLLB-SC ground state and band-edge search (4 atoms, 196 k-points): 36 s on 16 vCPUs (Intel Xeon)."]}}